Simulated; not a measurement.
{"formula": "NbSbF10", "space_group": "P-1", "property": "infrared spectrum", "method": {"name": "r²SCAN+rVV10, from the harmonic vibrations at Γ and the Born charges, with the response to a field in r²SCAN", "program": "dft", "known_error": "In our tests of r²SCAN on 200 measured infrared and Raman lines of 41 crystals, half of the frequencies were within 1.6% and nine in ten within 7%, soft ones worst, but no intensity was compared with a measurement."}, "notes": ["By symmetry, the optical modes are 36Ag, seen in Raman spectra alone; and 33Au, seen in infrared spectra alone.", "Only a few kinds of bond are examined in naming a mode's motion, so it may also stretch others.", "The lines are at their harmonic, transverse frequencies. Stability away from Γ wasn't calculated. Intensities are areas, averaged over directions and for a mole of the formula as it's written. A relative one has the largest as 100, and is null where symmetry forbids the line. Only the main shares of the kinetic energy are given.", "The values leave out spin–orbit coupling.", "The remaining notes are on the crystal's structure and ground state.", "The gap of a halide in r²SCAN+rVV10 is typically 25 to 35% too narrow, by our tests."], "caution": "The crystal's structure or ground state is in some doubt; see the notes after the results.", "values": {"infrared_active_lines": 33, "strongest_line_cm-1": 689, "its_intensity_km_per_mol": 472, "total_intensity_km_per_mol": 2858, "highest_polar_longitudinal_frequency_cm-1": 780, "lines": [{"frequency_cm-1": 39, "symmetry": "Ag", "relative_intensity": null, "raman_active": true, "kinetic_energy": "F 72%, Sb 23%"}, {"frequency_cm-1": 44, "symmetry": "Ag", "relative_intensity": null, "raman_active": true, "kinetic_energy": "F 54%, Sb 30%, Nb 17%"}, {"frequency_cm-1": 49, "symmetry": "Ag", "relative_intensity": null, "raman_active": true, "kinetic_energy": "F 55%, Sb 26%, Nb 19%"}, {"frequency_cm-1": 57, "symmetry": "Au", "relative_intensity": 3, "raman_active": false, "kinetic_energy": "F 77%, Nb 16%"}, {"frequency_cm-1": 59, "symmetry": "Ag", "relative_intensity": null, "raman_active": true, "kinetic_energy": "F 83%"}, {"frequency_cm-1": 63, "symmetry": "Au", "relative_intensity": 0, "raman_active": false, "kinetic_energy": "F 88%"}, {"frequency_cm-1": 71, "symmetry": "Ag", "relative_intensity": null, "raman_active": true, "kinetic_energy": "F 62%, Sb 20%, Nb 18%"}, {"frequency_cm-1": 74, "symmetry": "Ag", "relative_intensity": null, "raman_active": true, "kinetic_energy": "F 76%, Nb 22%"}, {"frequency_cm-1": 79, "symmetry": "Au", "relative_intensity": 2, "raman_active": false, "kinetic_energy": "F 96%"}, {"frequency_cm-1": 88, "symmetry": "Ag", "relative_intensity": null, "raman_active": true, "kinetic_energy": "F 52%, Nb 38%"}, {"frequency_cm-1": 100, "symmetry": "Au", "relative_intensity": 1, "raman_active": false, "kinetic_energy": "F 79%"}, {"frequency_cm-1": 112, "symmetry": "Ag", "relative_intensity": null, "raman_active": true, "kinetic_energy": "F 72%, Nb 16%"}, {"frequency_cm-1": 115, "symmetry": "Au", "relative_intensity": 3, "raman_active": false, "kinetic_energy": "F 74%, Nb 17%"}, {"frequency_cm-1": 133, "symmetry": "Au", "relative_intensity": 2, "raman_active": false, "kinetic_energy": "F 89%"}, {"frequency_cm-1": 138, "symmetry": "Ag", "relative_intensity": null, "raman_active": true, "kinetic_energy": "F 65%, Nb 24%"}, {"frequency_cm-1": 140, "symmetry": "Au", "relative_intensity": 14, "raman_active": false, "kinetic_energy": "F 65%, Nb 29%"}, {"frequency_cm-1": 144, "symmetry": "Ag", "relative_intensity": null, "raman_active": true, "kinetic_energy": "F 86%"}, {"frequency_cm-1": 144, "symmetry": "Au", "relative_intensity": 13, "raman_active": false, "kinetic_energy": "F 82%, Nb 17%"}, {"frequency_cm-1": 149, "symmetry": "Ag", "relative_intensity": null, "raman_active": true, "kinetic_energy": "F 95%"}, {"frequency_cm-1": 156, "symmetry": "Au", "relative_intensity": 20, "raman_active": false, "kinetic_energy": "F 86%"}, {"frequency_cm-1": 174, "symmetry": "Au", "relative_intensity": 10, "raman_active": false, "kinetic_energy": "F 87%"}, {"frequency_cm-1": 177, "symmetry": "Ag", "relative_intensity": null, "raman_active": true, "kinetic_energy": "F 93%"}, {"frequency_cm-1": 177, "symmetry": "Au", "relative_intensity": 2, "raman_active": false, "kinetic_energy": "F 87%"}, {"frequency_cm-1": 180, "symmetry": "Ag", "relative_intensity": null, "raman_active": true, "kinetic_energy": "F 89%"}, {"frequency_cm-1": 186, "symmetry": "Au", "relative_intensity": 3, "raman_active": false, "kinetic_energy": "F 93%"}, {"frequency_cm-1": 188, "symmetry": "Ag", "relative_intensity": null, "raman_active": true, "kinetic_energy": "F 95%"}, {"frequency_cm-1": 194, "symmetry": "Ag", "relative_intensity": null, "raman_active": true, "kinetic_energy": "F 82%"}, {"frequency_cm-1": 198, "symmetry": "Ag", "relative_intensity": null, "raman_active": true, "kinetic_energy": "F 95%"}, {"frequency_cm-1": 203, "symmetry": "Au", "relative_intensity": 28, "raman_active": false, "kinetic_energy": "F 86%"}, {"frequency_cm-1": 210, "symmetry": "Au", "relative_intensity": 7, "raman_active": false, "kinetic_energy": "F 95%"}, {"frequency_cm-1": 212, "symmetry": "Ag", "relative_intensity": null, "raman_active": true, "kinetic_energy": "F 97%"}, {"frequency_cm-1": 221, "symmetry": "Au", "relative_intensity": 6, "raman_active": false, "kinetic_energy": "F 95%"}, {"frequency_cm-1": 227, "symmetry": "Ag", "relative_intensity": null, "raman_active": true, "kinetic_energy": "F 92%"}, {"frequency_cm-1": 229, "symmetry": "Au", "relative_intensity": 17, "raman_active": false, "kinetic_energy": "F 87%"}, {"frequency_cm-1": 235, "symmetry": "Ag", "relative_intensity": null, "raman_active": true, "kinetic_energy": "F 89%"}, {"frequency_cm-1": 243, "symmetry": "Au", "relative_intensity": 3, "raman_active": false, "kinetic_energy": "F 96%"}, {"frequency_cm-1": 250, "symmetry": "Ag", "relative_intensity": null, "raman_active": true, "kinetic_energy": "F 91%"}, {"frequency_cm-1": 261, "symmetry": "Au", "relative_intensity": 2, "raman_active": false, "kinetic_energy": "F 78%, Sb 16%"}, {"frequency_cm-1": 265, "symmetry": "Ag", "relative_intensity": null, "raman_active": true, "kinetic_energy": "F 80%, Sb 18%"}, {"frequency_cm-1": 269, "symmetry": "Au", "relative_intensity": 11, "raman_active": false, "kinetic_energy": "F 74%, Sb 23%"}, {"frequency_cm-1": 281, "symmetry": "Ag", "relative_intensity": null, "raman_active": true, "kinetic_energy": "F 91%"}, {"frequency_cm-1": 283, "symmetry": "Ag", "relative_intensity": null, "raman_active": true, "kinetic_energy": "F 82%"}, {"frequency_cm-1": 285, "symmetry": "Au", "relative_intensity": 6, "raman_active": false, "kinetic_energy": "F 84%"}, {"frequency_cm-1": 295, "symmetry": "Au", "relative_intensity": 6, "raman_active": false, "kinetic_energy": "F 90%"}, {"frequency_cm-1": 300, "symmetry": "Ag", "relative_intensity": null, "raman_active": true, "kinetic_energy": "F 86%"}, {"frequency_cm-1": 309, "symmetry": "Ag", "relative_intensity": null, "raman_active": true, "kinetic_energy": "F 96%"}, {"frequency_cm-1": 309, "symmetry": "Au", "relative_intensity": 2, "raman_active": false, "kinetic_energy": "F 98%"}, {"frequency_cm-1": 322, "symmetry": "Au", "relative_intensity": 6, "raman_active": false, "kinetic_energy": "F 95%"}, {"frequency_cm-1": 324, "symmetry": "Ag", "relative_intensity": null, "raman_active": true, "kinetic_energy": "F 95%"}, {"frequency_cm-1": 490, "symmetry": "Au", "relative_intensity": 49, "raman_active": false, "kinetic_energy": "F 98%", "motion": "stretches Sb–F"}, {"frequency_cm-1": 490, "symmetry": "Ag", "relative_intensity": null, "raman_active": true, "kinetic_energy": "F 98%", "motion": "stretches Sb–F"}, {"frequency_cm-1": 540, "symmetry": "Ag", "relative_intensity": null, "raman_active": true, "kinetic_energy": "F 97%", "motion": "stretches Sb–F"}, {"frequency_cm-1": 546, "symmetry": "Au", "relative_intensity": 43, "raman_active": false, "kinetic_energy": "F 96%", "motion": "stretches Sb–F"}, {"frequency_cm-1": 633, "symmetry": "Au", "relative_intensity": 33, "raman_active": false, "kinetic_energy": "F 95%", "motion": "stretches Sb–F"}, {"frequency_cm-1": 636, "symmetry": "Ag", "relative_intensity": null, "raman_active": true, "kinetic_energy": "F 96%", "motion": "stretches Sb–F"}, {"frequency_cm-1": 663, "symmetry": "Ag", "relative_intensity": null, "raman_active": true, "kinetic_energy": "F 87%", "motion": "stretches Sb–F"}, {"frequency_cm-1": 664, "symmetry": "Au", "relative_intensity": 43, "raman_active": false, "kinetic_energy": "F 88%", "motion": "stretches Sb–F"}, {"frequency_cm-1": 681, "symmetry": "Ag", "relative_intensity": null, "raman_active": true, "kinetic_energy": "F 87%", "motion": "stretches Sb–F"}, {"frequency_cm-1": 681, "symmetry": "Au", "relative_intensity": 37, "raman_active": false, "kinetic_energy": "F 88%", "motion": "stretches Sb–F"}, {"frequency_cm-1": 689, "symmetry": "Au", "relative_intensity": 100, "raman_active": false, "kinetic_energy": "F 79%, Sb 17%", "motion": "stretches Sb–F"}, {"frequency_cm-1": 692, "symmetry": "Ag", "relative_intensity": null, "raman_active": true, "kinetic_energy": "F 78%, Sb 17%", "motion": "stretches Sb–F"}, {"frequency_cm-1": 694, "symmetry": "Ag", "relative_intensity": null, "raman_active": true, "kinetic_energy": "F 90%", "motion": "stretches Nb–F"}, {"frequency_cm-1": 696, "symmetry": "Au", "relative_intensity": 16, "raman_active": false, "kinetic_energy": "F 88%", "motion": "stretches Nb–F"}, {"frequency_cm-1": 714, "symmetry": "Au", "relative_intensity": 42, "raman_active": false, "kinetic_energy": "F 79%, Nb 19%", "motion": "stretches Nb–F"}, {"frequency_cm-1": 734, "symmetry": "Au", "relative_intensity": 54, "raman_active": false, "kinetic_energy": "F 81%, Nb 19%", "motion": "stretches Nb–F"}, {"frequency_cm-1": 734, "symmetry": "Ag", "relative_intensity": null, "raman_active": true, "kinetic_energy": "F 81%, Nb 19%", "motion": "stretches Nb–F"}, {"frequency_cm-1": 751, "symmetry": "Ag", "relative_intensity": null, "raman_active": true, "kinetic_energy": "F 79%, Nb 18%", "motion": "stretches Nb–F"}, {"frequency_cm-1": 761, "symmetry": "Au", "relative_intensity": 21, "raman_active": false, "kinetic_energy": "F 87%", "motion": "stretches Nb–F"}, {"frequency_cm-1": 770, "symmetry": "Ag", "relative_intensity": null, "raman_active": true, "kinetic_energy": "F 80%, Nb 18%", "motion": "stretches Nb–F"}]}, "structure": {"cell": {"a": 5.526, "b": 7.082, "c": 9.167, "alpha": 87.46, "beta": 74.67, "gamma": 79.64}, "sites": [["Nb", "2i", 0.1698, 0.3587, 0.2123], ["Sb", "2i", 0.4712, 0.2316, 0.6876], ["F", "2i", -0.0309, 0.8172, 0.8606], ["F", "2i", 0.0438, 0.3345, 0.4171], ["F", "2i", 0.2099, 0.4644, 0.7411], ["F", "2i", 0.2018, 0.5356, 0.0567], ["F", "2i", 0.2139, 0.0955, 0.6862], ["F", "2i", 0.258, 0.975, 0.3566], ["F", "2i", 0.2931, 0.5946, 0.3039], ["F", "2i", 0.4352, 0.197, 0.8955], ["F", "2i", 0.4837, 0.7017, 0.5154], ["F", "2i", 0.501, 0.2432, 0.1794]], "relaxed_in": "r²SCAN+rVV10", "starting_structure": "a measured one from the Crystallography Open Database"}, "ground_state": {"method": "r²SCAN+rVV10", "program": "dft", "energy_above_hull_meV_per_atom": 0, "magnetic_order": "none"}, "notes_on_the_results": {"notes": ["The Born charges, as means over directions and each element's atoms, are 4.79 for Nb, 4.21 for Sb and −0.90 for F. A line's dipole needn't follow from the mean Born charges, since their principal values run from −2.31 to −0.43 for F.", "The remaining notes are on the crystal's structure and ground state.", "The crystal's relaxation moved far from the starting structure.", "Its volume ends 10% smaller than in the measured structure from which it began. The calculation leaves out thermal and zero-point expansion."]}, "run_times": {"this_property": ["r²SCAN+rVV10 finite-difference Γ-point phonons with their ground state (24 atoms, 32 k-points): 5.2 min on 16 vCPUs (AMD EPYC).", "r²SCAN DFPT permittivity and Born charges with their ground state (24 atoms, 32 k-points, further k-points of its own for the field's response): 16 s on 16 vCPUs (AMD EPYC).", "Together these used 88 vCPU-minutes."]}}